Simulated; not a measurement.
{"formula": "MnFe2Ni9", "space_group": "P4/mmm", "property": "Bader charges", "method": {"name": "r²SCAN, with Bader's analysis of the density", "program": "our DFT code", "known_error": "In our tests on over 100 crystals, our DFT code's and VASP's mean charges of an element differed by 0.01 e in the median, and by about 0.3 e at most, in perchlorates, where our DFT code's match a calculation with all the electrons."}, "notes": ["Sites are numbered by element in the order of the structure's list, and are given only where an element's atoms differ by 0.05 e or more.", "A Bader charge is not an oxidation state: in a salt it's usually smaller, and in an alloy it also counts how the atoms share the space.", "Our own script averages the atoms' charges, and gives any maximum of the density on a bond between two like atoms of a non-metal or metalloid to those atoms.", "Electrons between the atoms, as in an electride, count as an atom's unless the density has a maximum there.", "The remaining notes are on the crystal's structure and ground state.", "r²SCAN can give a metal moments that are too large, or that the real one lacks, and can choose the wrong order."], "values": {"mean_charges_e": {"Mn": 0.68, "Fe": 0.52, "Ni": -0.19}, "charges_of_unlike_sites_e": {"Ni1": -0.23, "Ni2": -0.17, "Ni3": -0.17, "Ni4": -0.2}, "mean_basin_volumes_Å3": {"Mn": 10.1, "Fe": 10.1, "Ni": 11.3}}, "structure": {"cell": {"a": 3.526, "c": 10.581}, "sites": [["Mn", "1a", 0, 0, 0], ["Fe", "2g", 0, 0, 0.3334], ["Ni", "1c", 0.5, 0.5, 0], ["Ni", "2e", 0, 0.5, 0.5], ["Ni", "2h", 0.5, 0.5, 0.3353], ["Ni", "4i", 0, 0.5, 0.1707]], "relaxed_in": "r²SCAN", "starting_structure": "a calculated one from the Alexandria database"}, "ground_state": {"method": "r²SCAN", "program": "our DFT code", "energy_above_hull_meV_per_atom": 0, "magnetic_order": "ferromagnetic"}, "run_times": {"this_property": ["Our DFT code, r²SCAN single point with Bader charges (12 atoms, 726 k-points, spin-polarised): 62 s on 16 vCPUs (Intel Xeon)."]}}